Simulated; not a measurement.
{"formula": "InAs", "space_group": "Fm-3m", "property": "band gap", "method": {"name": "HSE06, without phonons or spin–orbit coupling", "program": "dft", "known_error": "In our tests HSE06 closed several narrow gaps, of up to 0.3 eV, and an optical one of 0.75 eV. A zero can also be false where the real crystal has a lower symmetry."}, "notes": ["The remaining notes are on the crystal's structure and ground state.", "A real form can lie above another if it is made at high pressure or temperature. DFT can also misrank two forms, as r²SCAN puts rutile above anatase, and hcp Co above bcc."], "values": {"band_gap_eV": 0.0, "band_gap_with_spin_orbit_eV": null}, "measured": ["Measured on InAs (phase not stated): band gap 0.36 eV (direct, approximate value).", "Measured on InAs (cubic, F-43m): band gap 0.36 eV (300 K).", "Measured on InAs (zinc blende, F-43m): band gap 0.42 eV."], "structure": {"cell": {"a": 5.685}, "sites": [["In", "4a", 0, 0, 0], ["As", "4b", 0.5, 0.5, 0.5]], "relaxed_in": "r²SCAN", "starting_structure": "a calculated one from the Materials Project"}, "ground_state": {"method": "r²SCAN", "program": "dft", "energy_above_hull_meV_per_atom": 241, "band_gap_eV": 0.0, "magnetic_order": "none"}, "notes_on_the_results": {"notes": ["HSE06 with spin–orbit coupling wasn't run, since so plain a metal would have no gap with it either.", "The remaining notes are on the crystal's structure and ground state.", "The crystal lies 241 meV per atom above another structure of this formula, a measured one (COD 1537448) in space group F-43m."]}, "run_times": {"this_property": ["HSE06 single point with band energies (2 atoms, 7×7×7 k-mesh, bands at 3 k-points): 13 s on 16 vCPUs (Intel Xeon)."]}}